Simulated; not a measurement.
{"formula": "ScTaV2O6", "space_group": "R3", "property": "surface energy and band edges", "of": {"face": "(0 1 -1 2)", "terminations": ["O, with O at 0.13 Å and 2 V at 0.50 Å beneath it as cut", "2 O, with ScTa at 0.36 Å beneath it as cut"]}, "method": {"name": "r²SCAN+U (U = 1 eV on V) on a slab", "program": "dft"}, "notes": ["The cut breaks 6.8 V–O (2.10 to 2.13 Å), 3.4 Sc–O (2.04 Å) and 3.4 Ta–O (1.95 Å) bonds per nm², for the two new faces together.", "The slab's two sides differ, so its energy and stress are their means, and any pair of numbers is in the order of the terminations.", "With a U, the d or f electrons at a face may have several states, and no other was sought.", "The slab is bare and stoichiometric. A learned potential (PET-OMat) chose its cut.", "The values leave out spin–orbit coupling.", "The remaining notes are on the crystal's structure and ground state.", "In our tests on oxides, the gap in r²SCAN with a U missed measured ones by 0.5 eV on average, and was about as often too wide as too narrow.", "r²SCAN+U can choose the wrong magnetic order, or give one to a crystal that really has none."], "caution": "Some of these results are doubtful; see the notes after them.", "values": {"mean_surface_energy_J_per_m2": null, "ionisation_energy_eV": null, "electron_affinity_eV": null}, "structure": {"cell": {"a": 5.225, "c": 14.32}, "sites": [["Sc", "3a", 0, 0, 0], ["Ta", "3a", 0, 0, 0.4961], ["V", "3a", 0, 0, 0.2979], ["V", "3a", 0, 0, 0.7978], ["O", "9b", 0.0304, 0.6892, 0.5613], ["O", "9b", 0.0417, 0.3651, 0.0658]], "relaxed_in": "r²SCAN+U (U = 1 eV on V)", "starting_structure": "a calculated one from the Alexandria database", "slab": {"atoms": 50, "thickness_A": 19.1, "surface_cell": {"a": 5.22, "b": 5.65, "gamma": 90.0}}}, "ground_state": {"method": "r²SCAN+U", "program": "dft", "energy_above_hull_meV_per_atom": 6, "magnetic_order": "ferrimagnetic"}, "notes_on_the_results": {"notes": ["As cut, the slab has an electric field inside, from a polar cut or from charge that passes between its sides, and it wasn't relaxed. Another termination of this face needn't have one. Such a field tilts a slab's levels, and makes its energy depend on its thickness. So its figures are unreliable, and none is given as a value.", "The remaining notes are on the crystal's structure and ground state.", "The lowest calculated mixture of competing phases rests on the fitted energy of V, with which that metal's compounds are usually off by 0.1 eV for each of its atoms, and seldom by over 0.3. Alloys and other metal-rich compounds of V are left out in r²SCAN+U, and one of them might lower the mixture.", "Its opposed V moments are equal, as in an antiferromagnet, and it counts as ferrimagnetic only because no symmetry relates their sites."], "on_the_method": {"known_error": "None applies, since it gives no value."}}, "run_times": {"this_property": ["The learned potential PET-OMat, first guess at the structure, which DFT may not use (10 atoms): 9 s on 4 vCPUs (Intel Xeon).", "The learned potential PET-OMat, screening and relaxations of candidate slabs, 4 runs (at most 96 atoms): from 69 s (1 face) to 4.2 min (14 faces) on 16 vCPUs, summing to 9.3 min.", "r²SCAN+U single point, 23 runs (spin-polarised): from 26 s (20 atoms, 63 k-points) to 20 min (60 atoms, 88 k-points, cell with vacuum) on 16 vCPUs, summing to 1.8 h.", "r²SCAN+U single point, 4 runs (10 atoms, spin-polarised): from 33 s to 48 s (both of those: 96 k-points) on 4 vCPUs (Intel Xeon), summing to 2.5 min.", "r²SCAN+U single point, 2 runs (100 atoms, 64 k-points, spin-polarised, cell with vacuum): 18 to 25 min each on 32 vCPUs (Intel Xeon).", "r²SCAN+U relaxation in a fixed cell, 6 runs (spin-polarised, cell with vacuum): from 52 s (30 atoms, 49 k-points, 5 steps) to 26 min (100 atoms, 25 k-points, 5 steps) on 16 vCPUs, summing to 43 min.", "r²SCAN+U single point with band energies (50 atoms, 121 k-points, bands at 14 k-points, spin-polarised, cell with vacuum): 2.9 min on 16 vCPUs (Intel Xeon).", "r²SCAN+U single point with band energies (10 atoms, 4×4×4 k-mesh, bands at 1 k-point, spin-polarised): 15 s on 4 vCPUs (Intel Xeon).", "r²SCAN+U single point with band energies (100 atoms, 64 k-points, bands at 20 k-points, spin-polarised, cell with vacuum): 21 min on 32 vCPUs (Intel Xeon).", "HSE06 single point with band energies (10 atoms, 4×4×4 k-mesh, bands at 4 k-points, spin-polarised): 36 s on 16 vCPUs (AMD EPYC).", "HSE06 single point (30 atoms, 16 k-points, spin-polarised, cell with vacuum): 52 min on 16 vCPUs (Intel Xeon).", "HSE06 single point (60 atoms, 9 k-points, spin-polarised, cell with vacuum): 25 min on 16 vCPUs (Intel Xeon).", "Together these used 99 vCPU-hours.", "These runs were for 6 cuts of its faces together."]}}